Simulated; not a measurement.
{"material": "amorphous La₂Si₂O₇ on InP", "family": "amorphous insulators on silicon, germanium and other cubic channels", "design": {"channel": "InP", "host": "La", "guest": "Si", "share": 0.5, "nitrogen": 0}, "what": "one periodic stack of amorphous La₂Si₂O₇ and InP(001), with two interfaces", "formula": "In48La26O103P40Si26", "method": "A stack is periodic, with two abrupt interfaces on InP(001), and has no native oxide, interlayer, hydrogen or fixed charge. Both of the channel's faces end in In. The insulator has just enough extra anions to take the electrons of the faces' cut bonds. The insulator was melted and quenched between the faces by the learned potential PET-MAD, with every mass set to 25 u, under restraints that keep the channel whole, its back bonds free of anions, the anions apart and the film unpolarised. Then r²SCAN relaxed it for up to about eight steps at one k-point, with the channel's inner planes held, and lined up the two sides by the potentials at their atoms. The insulator's edges are medians over 6 cells of the glass alone, which PET-MAD quenched and r²SCAN relaxed. They are from PBE0 with 1/ε∞ of exact exchange, in one snapshot of PET-MAD's zero-point and 300 K vibrations. The channel's edges are HSE06's at r²SCAN's lattice, with the valence edge raised as spin–orbit coupling raises r²SCAN's. The code is our DFT code, but for the channel's lattice and spin–orbit shift and the glass's ε∞, which are VASP's.", "check_against_measurements": {"summary": "This method failed its check, against internal photoemission from one group on 12 channels and photoemission from seven groups on silicon. Between channels, a change in the insulator's conduction edge over the channel's valence edge was 0.68 eV off (root mean square), where 0.5 was allowed and predicting no change gives 0.70. A change of insulator was 0.69 eV off for electrons, against 0.64, and 0.87 for holes, against 0.92. Without silica, both were about twice as far off as predicting no change. Against internal photoemission, the conduction edges of insulators other than silica lay 0.5 eV too low on silicon, on average, and 0.5 eV too high on germanium. Barriers for holes were 0.7 eV too high on average, and Al₂O₃'s and HfO₂'s on silicon 0.9 to 2.3 eV too high. Nine of the alloy channels weren't compared, SiGe among them. The channel's gap, which the barrier for electrons subtracts, is unchecked, as are the density, the permittivity and the bonds.", "properties": {}}, "caveats": ["The potential feels no long-range field, and it sets where the ions near the interface end up, and so the interface's dipole. Melting eight pairs again in r²SCAN moved their mean barriers by up to 0.7 eV, and the standard errors leave that out.", "A stack has a gap if r²SCAN gives it over 0.3 eV at its one k-point. The others are averaged in, and the mean is unsound if they are the majority.", "By our own rule, a cell is partly crystallised if its cations' strongest Bragg peak is over half a perfect crystal's. Glassy ones have 0.15 to 0.4 of it, and some lie between.", "The hybrid's gaps of these glasses can miss those of real films by about 2 eV either way. Silica's is 9.9 eV against a measured 8.9 (Afanas'ev and Stesmans, 2000)."], "this_stack": {"electron_barrier_ev": 3.406, "hole_barrier_ev": 2.012, "r2scan_gap_at_one_k_point_ev": 1.868}, "mean_of_all_stacks": {"electron_barrier_ev": 3.296, "hole_barrier_ev": 2.125, "percent_with_a_gap": 100.0}, "partly_crystallised": false, "strongest_bragg_peak_of_the_cations": 0.202, "mean_atom_of_the_channel_faces": {"bonds_to_insulator_anions": 2.188, "bonds_to_insulator_cations": 0.062, "bonds_along_the_face": 0.0, "share_with_under_four_bonds": 0.0}, "largest_force_left_ev_angstrom": 0.22, "quench_ps": 13.8, "structure_from_learned_potential": {"lattice_angstrom": [[11.81, 0.0, 0.0], [0.0, 11.81, 0.0], [0.0, 0.0, 33.436]], "sites_fractional": [["In", 0.986, 0.9757, 0.4364], ["In", 0.2547, 0.293, 0.4427], ["In", 0.9575, 0.4891, 0.4512], ["In", 0.2807, 0.7528, 0.4448], ["In", 0.4804, 0.0022, 0.4459], ["In", 0.7778, 0.2411, 0.4315], ["In", 0.4962, 0.4799, 0.4317], ["In", 0.7688, 0.7781, 0.4447], ["P", 0.1161, 0.3967, 0.3982], ["P", 0.3621, 0.1337, 0.4017], ["P", 0.1362, 0.863, 0.4013], ["P", 0.3809, 0.6243, 0.3951], ["P", 0.6372, 0.3639, 0.3946], ["P", 0.8875, 0.1097, 0.3882], ["P", 0.6239, 0.8854, 0.4025], ["P", 0.8695, 0.6291, 0.4006], ["In", 0.0105, 0.2578, 0.3527], ["In", 0.249, 0.0015, 0.3546], ["In", 0.002, 0.7462, 0.3545], ["In", 0.2488, 0.5017, 0.3523], ["In", 0.4955, 0.2433, 0.3534], ["In", 0.7442, 0.9949, 0.3513], ["In", 0.5068, 0.7559, 0.354], ["In", 0.7532, 0.5041, 0.3525], ["P", 0.125, 0.125, 0.3091], ["P", 0.375, 0.375, 0.3091], ["P", 0.125, 0.625, 0.3091], ["P", 0.375, 0.875, 0.3091], ["P", 0.625, 0.125, 0.3091], ["P", 0.875, 0.375, 0.3091], ["P", 0.625, 0.625, 0.3091], ["P", 0.875, 0.875, 0.3091], ["In", 0.0, 0.0, 0.2649], ["In", 0.25, 0.25, 0.2649], ["In", 0.0, 0.5, 0.2649], ["In", 0.25, 0.75, 0.2649], ["In", 0.5, 0.0, 0.2649], ["In", 0.75, 0.25, 0.2649], ["In", 0.5, 0.5, 0.2649], ["In", 0.75, 0.75, 0.2649], ["P", 0.125, 0.375, 0.2208], ["P", 0.375, 0.125, 0.2208], ["P", 0.125, 0.875, 0.2208], ["P", 0.375, 0.625, 0.2208], ["P", 0.625, 0.375, 0.2208], ["P", 0.875, 0.125, 0.2208], ["P", 0.625, 0.875, 0.2208], ["P", 0.875, 0.625, 0.2208], ["In", 0.0, 0.25, 0.1766], ["In", 0.25, 0.0, 0.1766], ["In", 0.0, 0.75, 0.1766], ["In", 0.25, 0.5, 0.1766], ["In", 0.5, 0.25, 0.1766], ["In", 0.75, 0.0, 0.1766], ["In", 0.5, 0.75, 0.1766], ["In", 0.75, 0.5, 0.1766], ["P", 0.125, 0.125, 0.1325], ["P", 0.375, 0.375, 0.1325], ["P", 0.125, 0.625, 0.1325], ["P", 0.375, 0.875, 0.1325], ["P", 0.625, 0.125, 0.1325], ["P", 0.875, 0.375, 0.1325], ["P", 0.625, 0.625, 0.1325], ["P", 0.875, 0.875, 0.1325], ["In", 1.0, 0.0019, 0.0883], ["In", 0.2542, 0.2436, 0.0866], ["In", 0.0042, 0.4972, 0.0899], ["In", 0.2581, 0.7441, 0.0899], ["In", 0.5053, 0.9962, 0.0845], ["In", 0.7535, 0.2442, 0.0898], ["In", 0.5024, 0.4991, 0.0893], ["In", 0.7487, 0.7521, 0.0881], ["P", 0.1322, 0.3798, 0.0438], ["P", 0.3771, 0.1207, 0.0368], ["P", 0.129, 0.8693, 0.0488], ["P", 0.3896, 0.6308, 0.0456], ["P", 0.632, 0.3727, 0.0484], ["P", 0.8773, 0.1282, 0.0428], ["P", 0.6305, 0.8645, 0.0377], ["P", 0.8813, 0.6254, 0.0463], ["In", 0.983, 0.2826, 0.0034], ["In", 0.2659, 0.9601, 0.0009], ["In", 0.0316, 0.7205, 0.0054], ["In", 0.267, 0.5045, 0.0032], ["In", 0.4948, 0.2751, 0.0011], ["In", 0.7735, 0.9814, 0.9988], ["In", 0.5101, 0.7312, 0.9903], ["In", 0.7468, 0.5084, 0.0059], ["Si", 0.5021, 0.7762, 0.8956], ["La", 0.0737, 0.5473, 0.7164], ["O", 0.5202, 0.0907, 0.6767], ["O", 0.3877, 0.3222, 0.828], ["O", 0.5841, 0.8754, 0.9092], ["O", 0.6743, 0.6219, 0.768], ["O", 0.7345, 0.141, 0.4792], ["Si", 0.7215, 0.0942, 0.7873], ["La", 0.4109, 0.8194, 0.5391], ["O", 0.1145, 0.6628, 0.5585], ["Si", 0.1472, 0.9685, 0.5665], ["La", 0.864, 0.7205, 0.6772], ["O", 0.0191, 0.9146, 0.5621], ["O", 0.1466, 0.9298, 0.9512], ["La", 0.4688, 0.4297, 0.5309], ["O", 0.2231, 0.0379, 0.7123], ["Si", 0.1077, 0.6776, 0.8285], ["La", 0.2247, 0.5716, 0.613], ["O", 0.6881, 0.428, 0.7312], ["O", 0.6713, 0.5221, 0.5483], ["O", 0.6052, 0.3534, 0.5994], ["O", 0.42, 0.2529, 0.6199], ["La", 0.2401, 0.1743, 0.7609], ["O", 0.6696, 0.6912, 0.6751], ["Si", 0.6248, 0.1738, 0.5078], ["O", 0.5409, 0.7078, 0.8551], ["La", 0.6481, 0.1375, 0.6237], ["La", 0.5588, 0.8751, 0.6818], ["O", 0.8549, 0.923, 0.6846], ["Si", 0.9233, 0.5257, 0.6148], ["O", 0.0262, 0.3832, 0.7618], ["O", 0.8385, 0.448, 0.894], ["O", 0.2367, 0.7986, 0.6733], ["La", 0.9291, 0.7392, 0.5413], ["La", 0.9856, 0.9792, 0.8273], ["O", 0.9456, 0.2495, 0.5308], ["O", 0.9997, 0.0955, 0.481], ["O", 0.4387, 0.7102, 0.6938], ["O", 0.8878, 0.4203, 0.9738], ["O", 0.9931, 0.2178, 0.8801], ["O", 0.3662, 0.4263, 0.8959], ["La", 0.5196, 0.5453, 0.7259], ["O", 0.7517, 0.6882, 0.4984], ["O", 0.9622, 0.019, 0.9115], ["O", 0.9262, 0.8854, 0.9759], ["O", 0.049, 0.4068, 0.919], ["La", 0.1203, 0.2989, 0.5687], ["O", 0.4348, 0.1155, 0.7578], ["Si", 0.6522, 0.8666, 0.5792], ["O", 0.3833, 0.8387, 0.8815], ["O", 0.5058, 0.8942, 0.7503], ["O", 0.076, 0.7986, 0.8094], ["O", 0.6018, 0.0392, 0.8041], ["O", 0.0182, 0.5762, 0.6456], ["O", 0.1386, 0.2729, 0.4916], ["Si", 0.7034, 0.5597, 0.5025], ["La", 0.983, 0.0476, 0.639], ["O", 0.8662, 0.5539, 0.7254], ["O", 0.0199, 0.6345, 0.8628], ["O", 0.2402, 0.2737, 0.6976], ["Si", 0.0138, 0.9166, 0.9402], ["Si", 0.867, 0.0025, 0.7244], ["O", 0.3833, 0.3892, 0.4683], ["O", 0.936, 0.3066, 0.4549], ["O", 0.127, 0.0474, 0.794], ["La", 0.5653, 0.2444, 0.7216], ["O", 0.2294, 0.4804, 0.5431], ["O", 0.5127, 0.1109, 0.4926], ["O", 0.4097, 0.5486, 0.7941], ["O", 0.3945, 0.9245, 0.6395], ["O", 0.6092, 0.3108, 0.5101], ["O", 0.207, 0.2817, 0.8765], ["O", 0.8062, 0.4699, 0.7988], ["Si", 0.3045, 0.7056, 0.7019], ["O", 0.1149, 0.1911, 0.6399], ["O", 0.6178, 0.2865, 0.9531], ["Si", 0.1455, 0.3065, 0.6648], ["La", 0.5314, 0.4716, 0.924], ["La", 0.3839, 0.753, 0.8112], ["O", 0.8892, 0.8762, 0.4755], ["Si", 0.0812, 0.3277, 0.8806], ["O", 0.7839, 0.8675, 0.5628], ["O", 0.2708, 0.6645, 0.4993], ["O", 0.7035, 0.2277, 0.7777], ["O", 0.5771, 0.5508, 0.4816], ["La", 0.7102, 0.61, 0.8415], ["O", 0.0321, 0.3646, 0.6817], ["O", 0.2308, 0.685, 0.8494], ["O", 0.8299, 0.2028, 0.9326], ["O", 0.041, 0.1817, 0.9577], ["O", 0.4012, 0.4101, 0.9795], ["O", 0.4004, 0.8609, 0.4693], ["O", 0.3139, 0.749, 0.6005], ["La", 0.7824, 0.3507, 0.5599], ["Si", 0.6901, 0.181, 0.9335], ["O", 0.0981, 0.5746, 0.7947], ["O", 0.8211, 0.0839, 0.8196], ["O", 0.0224, 0.8058, 0.9096], ["O", 0.249, 0.9226, 0.5403], ["O", 0.1816, 0.9369, 0.6159], ["O", 0.273, 0.7377, 0.7476], ["O", 0.4297, 0.4822, 0.6008], ["La", 0.763, 0.3163, 0.8457], ["O", 0.049, 0.3953, 0.8404], ["La", 0.8579, 0.0421, 0.5354], ["O", 0.6703, 0.0679, 0.9594], ["O", 0.4043, 0.9621, 0.8158], ["O", 0.2292, 0.4014, 0.788], ["Si", 0.0077, 0.2308, 0.4875], ["O", 0.5167, 0.4143, 0.6697], ["O", 0.8139, 0.4571, 0.6323], ["O", 0.5679, 0.9271, 0.5476], ["O", 0.6826, 0.1476, 0.5514], ["O", 0.9337, 0.1144, 0.7079], ["O", 0.1659, 0.6366, 0.9757], ["O", 0.4613, 0.6802, 0.9287], ["O", 0.4291, 0.3695, 0.7527], ["O", 0.0611, 0.5721, 0.4913], ["O", 0.9414, 0.6085, 0.9348], ["O", 0.2586, 0.5826, 0.6879], ["La", 0.3258, 0.109, 0.6577], ["Si", 0.9554, 0.1558, 0.9222], ["Si", 0.097, 0.4346, 0.7976], ["Si", 0.7638, 0.5215, 0.7561], ["O", 0.1951, 0.3854, 0.6285], ["O", 0.7216, 0.2279, 0.6779], ["Si", 0.4852, 0.3719, 0.6247], ["Si", 0.3456, 0.3065, 0.8753], ["O", 0.6581, 0.1702, 0.8865], ["O", 0.1272, 0.103, 0.5674], ["O", 0.7417, 0.0331, 0.7434], ["Si", 0.483, 0.0015, 0.7786], ["La", 0.8619, 0.3108, 0.7107], ["O", 0.6553, 0.9348, 0.6221], ["La", 0.1268, 0.8843, 0.7412], ["Si", 0.2842, 0.8497, 0.6308], ["O", 0.6275, 0.5935, 0.9738], ["O", 0.8249, 0.7335, 0.8783], ["Si", 0.1688, 0.5908, 0.5212], ["O", 0.0262, 0.7356, 0.7121], ["O", 0.594, 0.7419, 0.586], ["O", 0.8573, 0.1247, 0.6016], ["Si", 0.9262, 0.4691, 0.9292], ["O", 0.4043, 0.1933, 0.892], ["O", 0.3638, 0.8393, 0.9741], ["O", 0.9352, 0.9391, 0.7596], ["La", 0.2508, 0.7498, 0.9238], ["Si", 0.3697, 0.4177, 0.7929], ["O", 0.6301, 0.4452, 0.8625], ["La", 0.644, 0.5789, 0.6189], ["O", 0.805, 0.473, 0.4898], ["Si", 0.9421, 0.6961, 0.8962], ["La", 0.5047, 0.0352, 0.8761], ["O", 0.8607, 0.6457, 0.5997], ["O", 0.9721, 0.4443, 0.5794]]}, "structure_after_r2scan": {"lattice_angstrom": [[11.81, 0.0, 0.0], [0.0, 11.81, 0.0], [0.0, 0.0, 33.436]], "sites_fractional": [["In", 0.9786, 0.9746, 0.4369], ["In", 0.2476, 0.2921, 0.4437], ["In", 0.9477, 0.4886, 0.45], ["In", 0.2729, 0.7495, 0.4459], ["In", 0.4718, 0.9982, 0.4456], ["In", 0.7717, 0.2414, 0.4327], ["In", 0.4897, 0.4754, 0.4319], ["In", 0.7644, 0.7763, 0.4442], ["P", 0.1121, 0.3972, 0.3983], ["P", 0.3569, 0.1335, 0.4017], ["P", 0.1317, 0.8635, 0.4017], ["P", 0.3764, 0.6233, 0.3958], ["P", 0.6327, 0.3625, 0.3943], ["P", 0.882, 0.11, 0.3884], ["P", 0.6181, 0.8841, 0.4026], ["P", 0.8662, 0.6298, 0.3991], ["In", 0.0085, 0.2557, 0.3534], ["In", 0.2465, 0.9996, 0.3549], ["In", 0.0009, 0.7461, 0.3545], ["In", 0.247, 0.4999, 0.3526], ["In", 0.4927, 0.2408, 0.3536], ["In", 0.7412, 0.9927, 0.3516], ["In", 0.5037, 0.7528, 0.3544], ["In", 0.7507, 0.5023, 0.3525], ["P", 0.125, 0.125, 0.3091], ["P", 0.375, 0.375, 0.3091], ["P", 0.125, 0.625, 0.3091], ["P", 0.375, 0.875, 0.3091], ["P", 0.625, 0.125, 0.3091], ["P", 0.875, 0.375, 0.3091], ["P", 0.625, 0.625, 0.3091], ["P", 0.875, 0.875, 0.3091], ["In", 0.0, 0.0, 0.2649], ["In", 0.25, 0.25, 0.2649], ["In", 0.0, 0.5, 0.2649], ["In", 0.25, 0.75, 0.2649], ["In", 0.5, 0.0, 0.2649], ["In", 0.75, 0.25, 0.2649], ["In", 0.5, 0.5, 0.2649], ["In", 0.75, 0.75, 0.2649], ["P", 0.125, 0.375, 0.2208], ["P", 0.375, 0.125, 0.2208], ["P", 0.125, 0.875, 0.2208], ["P", 0.375, 0.625, 0.2208], ["P", 0.625, 0.375, 0.2208], ["P", 0.875, 0.125, 0.2208], ["P", 0.625, 0.875, 0.2208], ["P", 0.875, 0.625, 0.2208], ["In", 0.0, 0.25, 0.1766], ["In", 0.25, 0.0, 0.1766], ["In", 0.0, 0.75, 0.1766], ["In", 0.25, 0.5, 0.1766], ["In", 0.5, 0.25, 0.1766], ["In", 0.75, 0.0, 0.1766], ["In", 0.5, 0.75, 0.1766], ["In", 0.75, 0.5, 0.1766], ["P", 0.125, 0.125, 0.1325], ["P", 0.375, 0.375, 0.1325], ["P", 0.125, 0.625, 0.1325], ["P", 0.375, 0.875, 0.1325], ["P", 0.625, 0.125, 0.1325], ["P", 0.875, 0.375, 0.1325], ["P", 0.625, 0.625, 0.1325], ["P", 0.875, 0.875, 0.1325], ["In", 0.9979, 0.0039, 0.0881], ["In", 0.2509, 0.2465, 0.0865], ["In", 0.0016, 0.4989, 0.0896], ["In", 0.2578, 0.7443, 0.0886], ["In", 0.5025, 0.9974, 0.0848], ["In", 0.75, 0.2482, 0.0895], ["In", 0.4965, 0.5057, 0.088], ["In", 0.7466, 0.7535, 0.0882], ["P", 0.1292, 0.3832, 0.0435], ["P", 0.371, 0.1195, 0.0376], ["P", 0.1217, 0.8669, 0.0486], ["P", 0.3937, 0.6423, 0.0427], ["P", 0.6274, 0.377, 0.048], ["P", 0.8749, 0.1324, 0.043], ["P", 0.6258, 0.8662, 0.0389], ["P", 0.8742, 0.6245, 0.0461], ["In", 0.9764, 0.2894, 0.0032], ["In", 0.257, 0.9602, 0.0009], ["In", 0.023, 0.7192, 0.0047], ["In", 0.2651, 0.5119, 0.0042], ["In", 0.4877, 0.2751, 0.0031], ["In", 0.7672, 0.9855, 0.001], ["In", 0.5148, 0.7533, 0.982], ["In", 0.7357, 0.5149, 0.0036], ["Si", 0.486, 0.7639, 0.8977], ["La", 0.0616, 0.5502, 0.7175], ["O", 0.5066, 0.0774, 0.6812], ["O", 0.3689, 0.3288, 0.8255], ["O", 0.5644, 0.8428, 0.9255], ["O", 0.6727, 0.6235, 0.7695], ["O", 0.7282, 0.1369, 0.4791], ["Si", 0.6916, 0.1016, 0.7897], ["La", 0.3863, 0.834, 0.5418], ["O", 0.0944, 0.6647, 0.5585], ["Si", 0.118, 0.9696, 0.5692], ["La", 0.8465, 0.7273, 0.6807], ["O", 0.9957, 0.9041, 0.5647], ["O", 0.1358, 0.9363, 0.9515], ["La", 0.4652, 0.4296, 0.5311], ["O", 0.195, 0.047, 0.7179], ["Si", 0.0846, 0.6882, 0.829], ["La", 0.2054, 0.5739, 0.6127], ["O", 0.6773, 0.4261, 0.7335], ["O", 0.6696, 0.5189, 0.5471], ["O", 0.5837, 0.3545, 0.5965], ["O", 0.4226, 0.2573, 0.6357], ["La", 0.2094, 0.1888, 0.7652], ["O", 0.6512, 0.6879, 0.6773], ["Si", 0.6176, 0.1698, 0.5072], ["O", 0.5367, 0.7156, 0.856], ["La", 0.6132, 0.136, 0.6234], ["La", 0.5412, 0.8815, 0.6844], ["O", 0.8303, 0.9307, 0.687], ["Si", 0.9082, 0.5292, 0.6164], ["O", 0.0214, 0.3852, 0.7622], ["O", 0.8296, 0.4557, 0.894], ["O", 0.22, 0.8131, 0.6765], ["La", 0.9093, 0.7365, 0.5416], ["La", 0.9606, 0.9919, 0.8289], ["O", 0.9323, 0.2561, 0.5284], ["O", 0.9895, 0.0958, 0.4811], ["O", 0.4195, 0.7205, 0.6971], ["O", 0.8785, 0.4233, 0.9736], ["O", 0.9747, 0.2253, 0.8803], ["O", 0.3493, 0.4206, 0.8961], ["La", 0.5185, 0.5618, 0.7252], ["O", 0.7464, 0.6812, 0.4964], ["O", 0.9502, 0.024, 0.9122], ["O", 0.9174, 0.8936, 0.9778], ["O", 0.0403, 0.4114, 0.9192], ["La", 0.1011, 0.3023, 0.5693], ["O", 0.4097, 0.1204, 0.7583], ["Si", 0.6318, 0.8731, 0.5799], ["O", 0.3776, 0.8407, 0.8825], ["O", 0.4742, 0.8951, 0.7538], ["O", 0.0461, 0.8084, 0.8109], ["O", 0.5768, 0.0355, 0.8059], ["O", 0.0033, 0.5822, 0.6463], ["O", 0.131, 0.2699, 0.4922], ["Si", 0.6968, 0.5529, 0.5006], ["La", 0.9603, 0.0622, 0.6404], ["O", 0.8549, 0.549, 0.726], ["O", 0.9988, 0.6424, 0.8637], ["O", 0.2268, 0.28, 0.6998], ["Si", 0.0027, 0.9232, 0.9414], ["Si", 0.8415, 0.0182, 0.7249], ["O", 0.3765, 0.387, 0.4687], ["O", 0.9339, 0.3047, 0.4521], ["O", 0.1032, 0.0612, 0.7979], ["La", 0.5446, 0.2498, 0.7236], ["O", 0.2035, 0.4794, 0.5428], ["O", 0.5059, 0.1074, 0.4914], ["O", 0.4035, 0.56, 0.7964], ["O", 0.3746, 0.932, 0.6388], ["O", 0.6019, 0.3066, 0.5093], ["O", 0.191, 0.2774, 0.8753], ["O", 0.7958, 0.4663, 0.8014], ["Si", 0.2847, 0.7137, 0.7035], ["O", 0.1082, 0.1911, 0.6413], ["O", 0.6047, 0.2832, 0.954], ["Si", 0.1367, 0.3094, 0.665], ["La", 0.5135, 0.4675, 0.9247], ["La", 0.3708, 0.758, 0.8111], ["O", 0.8824, 0.8744, 0.4753], ["Si", 0.0682, 0.3316, 0.8805], ["O", 0.7583, 0.876, 0.5592], ["O", 0.2528, 0.6652, 0.5003], ["O", 0.66, 0.2332, 0.7838], ["O", 0.5689, 0.5483, 0.4812], ["La", 0.7046, 0.6092, 0.844], ["O", 0.0233, 0.3705, 0.6801], ["O", 0.2094, 0.6987, 0.8487], ["O", 0.8143, 0.2023, 0.9334], ["O", 0.0284, 0.1878, 0.9572], ["O", 0.3917, 0.407, 0.9814], ["O", 0.3886, 0.8613, 0.4706], ["O", 0.2888, 0.7555, 0.6024], ["La", 0.7705, 0.3408, 0.5628], ["Si", 0.6754, 0.1765, 0.9349], ["O", 0.0745, 0.5852, 0.7953], ["O", 0.7939, 0.0953, 0.8211], ["O", 0.009, 0.8101, 0.9121], ["O", 0.2221, 0.9369, 0.5417], ["O", 0.1576, 0.9429, 0.6178], ["O", 0.2488, 0.7389, 0.7495], ["O", 0.4047, 0.474, 0.5983], ["La", 0.7455, 0.3139, 0.8471], ["O", 0.042, 0.4036, 0.841], ["La", 0.8541, 0.0462, 0.5368], ["O", 0.6581, 0.0652, 0.9621], ["O", 0.3762, 0.9722, 0.8182], ["O", 0.2186, 0.4242, 0.7876], ["Si", 0.9996, 0.2312, 0.4867], ["O", 0.517, 0.4517, 0.6653], ["O", 0.803, 0.4557, 0.6357], ["O", 0.5373, 0.9422, 0.5544], ["O", 0.6726, 0.1434, 0.5512], ["O", 0.9006, 0.1307, 0.7055], ["O", 0.1587, 0.6389, 0.976], ["O", 0.4291, 0.6638, 0.9257], ["O", 0.4176, 0.3876, 0.7511], ["O", 0.0408, 0.5777, 0.4911], ["O", 0.9331, 0.6128, 0.9371], ["O", 0.2399, 0.5939, 0.6862], ["La", 0.3101, 0.1079, 0.6674], ["Si", 0.9412, 0.1609, 0.9225], ["Si", 0.0844, 0.4455, 0.798], ["Si", 0.7561, 0.5171, 0.7585], ["O", 0.1869, 0.3837, 0.6276], ["O", 0.6823, 0.2394, 0.6744], ["Si", 0.4739, 0.3811, 0.6263], ["Si", 0.3287, 0.3058, 0.8725], ["O", 0.6395, 0.161, 0.8886], ["O", 0.0745, 0.0995, 0.5691], ["O", 0.7162, 0.048, 0.7448], ["Si", 0.4549, 0.0068, 0.7805], ["La", 0.8343, 0.3325, 0.6964], ["O", 0.6438, 0.9328, 0.6242], ["La", 0.103, 0.8892, 0.7441], ["Si", 0.2624, 0.8576, 0.6325], ["O", 0.6181, 0.6003, 0.9707], ["O", 0.8059, 0.7385, 0.8839], ["Si", 0.1486, 0.5922, 0.5213], ["O", 0.006, 0.7405, 0.7144], ["O", 0.5759, 0.7461, 0.5839], ["O", 0.8404, 0.1569, 0.6036], ["Si", 0.9172, 0.4735, 0.9293], ["O", 0.3888, 0.1904, 0.8872], ["O", 0.3532, 0.8422, 0.9727], ["O", 0.9141, 0.9597, 0.7601], ["La", 0.2342, 0.7526, 0.9231], ["Si", 0.3586, 0.4313, 0.7921], ["O", 0.6171, 0.4467, 0.8649], ["La", 0.6318, 0.5862, 0.6179], ["O", 0.7926, 0.4649, 0.4846], ["Si", 0.9264, 0.7022, 0.8989], ["La", 0.4836, 0.0317, 0.8774], ["O", 0.8394, 0.6457, 0.6017], ["O", 0.9559, 0.4468, 0.5811]]}, "definitions": "The barrier for holes is the channel's valence edge less the insulator's, and that for electrons is the insulator's conduction edge less the channel's. By our own rule, the glass's valence edge passes over one filled level for every 20 anions, which in oxides usually puts it 0.2 to 0.7 eV under the highest, and with nitrogen can put it further. Its conduction edge passes over up to as many empty levels that are spread over fewer than ten atoms.", "run_times": ["r²SCAN and HSE06 on the channel's crystal in our DFT code (8 atoms): 28 s on 16 vCPUs (AMD EPYC).", "melt, quench and vibrations of the glass with PET-MAD, 6 runs (99 atoms): 2,179 to 2,580 s each on 4 vCPUs (AMD EPYC).", "r²SCAN relaxation of the glass in our DFT code, 6 runs (99 atoms): 121 to 336 s each on 16 vCPUs (AMD EPYC, Intel Xeon).", "levels of the glass in our DFT code, once with HSE06 and twice with dielectric-dependent PBE0, 6 runs (99 atoms): 197 to 767 s each on 16 vCPUs (AMD EPYC, Intel Xeon).", "melt and quench of the insulator on the channel with PET-MAD, 10 runs (243 atoms): 645 to 1,238 s each on 16 vCPUs (AMD EPYC, Intel Xeon).", "r²SCAN relaxation of the stack in our DFT code, 10 runs (243 atoms): 267 to 390 s each on 16 vCPUs (AMD EPYC, Intel Xeon)."]}